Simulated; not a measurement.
{"formula": "Ba2Zn2Ga", "space_group": "C2/m", "property": "magnetic moments under pressure", "method": {"name": "r²SCAN, from cells of slightly less and more volume with the shape and atoms relaxed, at 0 K", "program": "dft", "known_error": "In our tests of r²SCAN on three strongly magnetic metals, the net moment's fall with pressure was within 12% of the measured one in two of them, but three times too small in YFe₂, and in 29 crystals whose d ln m/d ln V was 1 or more, another meta-GGA found no magnetic order in half, and typically differed by a factor of two in the rest."}, "caution": "Some of these results are doubtful; see the notes after them.", "values": {"log_moment_slope_with_log_volume": null, "hydrostatic_bulk_modulus_GPa": 25.0}, "structure": {"cell": {"a": 11.268, "b": 5.09, "c": 11.416, "beta": 115.96}, "sites": [["Ba", "4i", 0.0929, 0, 0.3729], ["Ba", "4i", 0.3233, 0, 0.8415], ["Zn", "4i", 0.0996, 0, 0.9592], ["Zn", "4i", 0.4059, 0, 0.388], ["Ga", "4i", 0.3648, 0, 0.1493]], "relaxed_in": "r²SCAN", "starting_structure": "a calculated one from the Alexandria database"}, "ground_state": {"method": "r²SCAN", "program": "dft", "energy_above_hull_meV_per_atom": 49, "magnetic_order": "ferromagnetic", "kind_of_order_is_decided_in_this_method": false}, "notes_on_the_results": {"notes": ["With 2% less and more volume (steps of 0.02 in ln V), and the shape and atoms relaxed, in the same magnetic order, the pressure changes by +0.52 and −0.49 GPa, which is a bulk modulus of 25.0 GPa. Each 1% of volume changes a by 0.29%, b by 0.31% and c by 0.46%, and the angles too.", "The integral of the spin density's size, which is 0.10 μB per atom, changes by −4.68% when squeezed and by +2.41% when stretched. Those make no single slope, as where the spin state changes. The squeezed side alone gives a d ln m/d ln V of 2.34 and the stretched side 1.21, and neither counts as a result.", "The remaining notes are on the crystal's structure and ground state.", "The magnetic order is undecided, since no order with opposed spins was tried. DFT often gives a metal weak moments that the real one lacks, so this one's may not be real."]}, "run_times": {"this_property": ["r²SCAN relaxation in a fixed cell, 9 runs (10 atoms, 300 k-points, spin-polarised): from 39 s (2 steps) to 2.6 min (4 steps) on 16 vCPUs, summing to 15 min."]}}